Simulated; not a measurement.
{"formula": "Rb2NbO3F", "space_group": "I4mm", "property": "band gap", "method": {"name": "HSE06, without phonons or spin–orbit coupling, but for the values that name the coupling", "program": "dft", "known_error": "In our tests on 25 oxides of early transition metals to which it gave 2 to 4 eV, HSE06 missed the measured gap, mostly an edge of absorption, by 0.4 eV on average, and was usually too wide."}, "notes": ["Coordinates of k are in the reciprocal axes of the conventional cell."], "values": {"band_gap_eV": 2.98, "gap_type": "indirect", "valence_top_at": "zone-boundary point k = (0.5, 0.5, 0.5)", "conduction_bottom_at": "Γ", "least_direct_gap_eV": 3.88, "least_direct_gap_at": "Γ", "band_gap_with_spin_orbit_eV": 2.98}, "structure": {"cell": {"a": 3.998, "c": 14.522}, "sites": [["Rb", "2a", 0, 0, 0], ["Rb", "2a", 0, 0, 0.3095], ["Nb", "2a", 0, 0, 0.6485], ["O", "2a", 0, 0, 0.5237], ["O", "4b", 0, 0.5, 0.1634], ["F", "2a", 0, 0, 0.8042]], "relaxed_in": "r²SCAN", "starting_structure": "a calculated one, made by putting other elements into a structure from the Materials Project or the Crystallography Open Database and relaxing it with the learned potential PET-OMat"}, "ground_state": {"method": "r²SCAN", "program": "dft", "energy_above_hull_meV_per_atom": 0, "band_gap_eV": 2.06, "magnetic_order": "none"}, "notes_on_the_results": {"notes": ["Spin–orbit coupling doesn't change the gap in r²SCAN on this structure, and so is taken not to change HSE06's."]}, "run_times": {"this_property": ["HSE06 single point with band energies (7 atoms, 72 k-points, bands at 1 k-point): 11 s on 16 vCPUs (Intel Xeon).", "r²SCAN+SOC single point with band energies (7 atoms, 72 k-points, with a search for the band edges over many further k-points): 13 s on 16 vCPUs (Intel Xeon).", "Together these used 6.4 vCPU-minutes.", "Of these, the runs added for a study of the band edges with spin–orbit coupling (methods run: r²SCAN+SOC) used 3.5 vCPU-minutes.", "A calculation may also rest on runs that weren't added for it."]}}